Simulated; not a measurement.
{"formula": "Ba2MnMoO6", "space_group": "Fm-3m", "property": "magnetic ground state among collinear orders", "method": {"name": "r²SCAN+U (U = 1.7 eV on Mn and 2.7 eV on Mo)", "program": "dft", "known_error": "On oxides and halides with a U in our tests, it told rightly whether a magnet has a net moment or is an antiferromagnet in 158 of 184, missed measured ordered moments by 0.3 μB on average, and gave an order to 10 of 11 that really have none."}, "notes": ["The moments are spins alone, and a site's is that within a sphere whose radius is about 0.4 of its atom's shortest bond.", "In our tests on oxides of divalent Mn or Ni, the gap in r²SCAN with a U was mostly too narrow, by up to 1.8 eV."], "caution": "Some of these results are doubtful; see the notes after them.", "values": {"magnetic_order": "antiferromagnetic", "kind_of_order_is_decided_in_this_method": true, "net_moment_μB_per_formula_unit": 0.0, "site_moments_μB": {"Mn": [4.22, -4.22]}, "list_of_orders": [{"order": "the ground state's order (spins opposed in half of the Mn–Mn pairs at 5.80 Å)", "energy_meV_per_magnetic_atom": -12.1}, {"order": "spins opposed in 2/3 of the Mn–Mn pairs at 5.80 Å", "energy_meV_per_magnetic_atom": -8.7}, {"order": "parallel spins", "energy_meV_per_magnetic_atom": 0}]}, "structure": {"cell": {"a": 8.202}, "sites": [["Ba", "8c", 0.25, 0.25, 0.25], ["Mn", "4a", 0, 0, 0], ["Mo", "4b", 0.5, 0.5, 0.5], ["O", "24e", 0.2653, 0, 0]], "relaxed_in": "r²SCAN+U (U = 1.7 eV on Mn and 2.7 eV on Mo)", "starting_structure": "a measured one from the Crystallography Open Database"}, "measured": ["The measured magnetic order of its Mn atoms is antiferromagnetic, in a non-collinear pattern, at 1.5 K, by neutron diffraction, on a powder (Coomer et al., APL Materials, 2023).", "The measured ordered moment of its Mn atoms is 3.87 μB, in a non-collinear model, at 1.5 K, by neutron diffraction, on a powder (Coomer et al., APL Materials, 2023).", "A real order can be non-collinear, or repeat over a longer distance than any of the few arrangements that are calculated.", "An ordered moment that is measured by neutrons includes the orbital part, and in an antiferromagnet is lowered by zero-point fluctuations of the spins, while a calculated one is the spin within a sphere."], "ground_state": {"method": "r²SCAN+U", "program": "dft", "energy_above_hull_meV_per_atom": 0}, "notes_on_the_results": {"notes": ["By their coarse meshes of k-points, the list's energies can be several meV off.", "Spins are opposed in half of the Mn–Mn pairs at 5.80 Å and in all at 8.20 Å. The spins form alternating (111) layers, 4.7 Å apart.", "This is the lowest state found from three collinear starts. The list's distances and energies, per Mn, are from rougher runs with fewer k-points, on the structure relaxed from parallel spins. With the full k-points, and relaxed only where that promised a gain, this state lies 11.9 meV per Mn below parallel spins."]}}